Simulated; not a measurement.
{"formula": "Mg3Au12Ga", "space_group": "P4/mmm", "property": "electric field gradients and quadrupole couplings", "method": {"name": "r²SCAN", "program": "dft", "known_error": "These runs use's own PAW data, which differ from the ground state's."}, "notes": ["The gradients are for atoms at rest. Vzz is the tensor's principal value of largest size. A coupling is the size of eQVzz/h, for the isotope's tabulated quadrupole moment Q (Stone, IAEA, INDC(NDS)-0833, 2021). A site's number counts its element's sites in the structure's order.", "Spin–orbit coupling is left out, which can move the gradients at and beside Au. In our tests it moved some heavy elements' by next to nothing, and Bi's in Bi₂Se₃ by over half."], "caution": "Some of these results are doubtful; see the notes after them.", "values": {"sites": {"Mg1": {"Vzz_1e21_V_per_m2": -0.03}, "Mg2": {"Vzz_1e21_V_per_m2": 0.04, "asymmetry": 0.0, "isotope": "25Mg", "quadrupole_coupling_size_MHz": 0.193, "highest_NQR_line_MHz": 0.058}, "Au1": {"Vzz_1e21_V_per_m2": -8.26, "asymmetry": 0.0, "Vzz_axis": "along c", "isotope": "197Au", "quadrupole_coupling_size_MHz": 109, "highest_NQR_line_MHz": 54.6}, "Au2": {"Vzz_1e21_V_per_m2": -9.63, "asymmetry": 0.0, "Vzz_axis": "along c", "isotope": "197Au", "quadrupole_coupling_size_MHz": 127, "highest_NQR_line_MHz": 63.7}, "Au3": {"Vzz_1e21_V_per_m2": -7.45, "asymmetry": 0.0, "Vzz_axis": "along c", "isotope": "197Au", "quadrupole_coupling_size_MHz": 98.6, "highest_NQR_line_MHz": 49.3}, "Au4": {"Vzz_1e21_V_per_m2": -8.8, "asymmetry": 0.0, "Vzz_axis": "at right angles to c", "isotope": "197Au", "quadrupole_coupling_size_MHz": 116, "highest_NQR_line_MHz": 58.2}, "Au5": {"Vzz_1e21_V_per_m2": -9.02, "asymmetry": 0.06, "Vzz_axis": "at right angles to c", "isotope": "197Au", "quadrupole_coupling_size_MHz": 119, "highest_NQR_line_MHz": 59.7}, "Ga": {"Vzz_1e21_V_per_m2": null}}}, "structure": {"cell": {"a": 4.112, "c": 16.351}, "sites": [["Mg", "1a", 0, 0, 0], ["Mg", "2g", 0, 0, 0.2504], ["Au", "1c", 0.5, 0.5, 0], ["Au", "1d", 0.5, 0.5, 0.5], ["Au", "2h", 0.5, 0.5, 0.2503], ["Au", "4i", 0, 0.5, 0.1251], ["Au", "4i", 0, 0.5, 0.375], ["Ga", "1b", 0, 0, 0.5]], "relaxed_in": "r²SCAN", "starting_structure": "a calculated one from the Alexandria database"}, "ground_state": {"method": "r²SCAN", "program": "dft", "energy_above_hull_meV_per_atom": 43, "magnetic_order": "none"}, "notes_on_the_results": {"notes": ["In 10²¹ V/m², Vzz comes out as +0.06 (asymmetry 0.00) at Ga. That isn't given as a value, since it changes much with the k-points.", "At Au2, a coarser mesh of k-points changes the gradient by 7%.", "By Löwdin's projections in the DFT code, Au2's d orbitals hold 9.71 electrons, and dxy + dx²−y² − (dxz + dyz)/2 − dz² is −0.04, with z along the axis of Vzz; Au4's d orbitals hold 9.79 electrons, and dxy + dx²−y² − (dxz + dyz)/2 − dz² is +0.02, with z along the axis of Vzz; Au5's d orbitals hold 9.75 electrons, and dxy + dx²−y² − (dxz + dyz)/2 − dz² is −0.01, with z along the axis of Vzz. These counts move charge from anions to cations, so they compare only between sites with like neighbours, and to about 0.03 electron. A positive imbalance makes Vzz more positive, but uneven p orbitals, which aren't counted, often outweigh it.", "The gradient at Au1, Au2, Au3, Au4 and Au5 is less sure than the known error says. Those of linear gold(I) were 11 to 38% too small, and those of square-planar gold(III) up to 1.9 mm/s off, most of all where the measured one is near zero.", "At Mg1 and Mg2, a coarser mesh of k-points may change the gradient by up to a quarter, or by 0.04 × 10²¹ V/m² where it is small.", "At Mg1 the asymmetry comes out as 0.00, and 25Mg's coupling and highest NQR line as 0.133 and 0.04 MHz. Only Vzz is given as a value, and it shows only that the gradient is near zero, since in a metal so small a one may be mostly the k-mesh's noise."]}, "run_times": {"this_property": ["r²SCAN single point with electric field gradients (16 atoms, 676 k-points): 55 s on 4 vCPUs (Intel Xeon).", "r²SCAN single point with electric field gradients on a coarser k-mesh as a check (16 atoms, 324 k-points): 42 s on 4 vCPUs (Intel Xeon).", "r²SCAN single point (16 atoms, 768 k-points): 45 s on 16 vCPUs (Intel Xeon).", "Together these used 18 vCPU-minutes."]}}